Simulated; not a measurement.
{"formula": "BaPdSe2", "space_group": "Cmcm", "property": "dielectric response", "method": {"name": "r²SCAN perturbation theory for the field, and r²SCAN+rVV10 finite displacements for the vibrations, at 0 K", "program": "dft", "known_error": "In our tests against measurements, in r²SCAN, electronic permittivities were typically 5% off (81 crystals)."}, "caution": "Some of these results are doubtful; see the notes after them.", "values": {"static_permittivity": null, "electronic_permittivity": null, "ionic_permittivity": null, "refractive_index": null, "principal_refractive_indices": null, "birefringence": null, "reflectance_below_the_gap": null, "electronic_polarisability_Å3_per_formula_unit": null, "static_permittivity_tensor": null, "electronic_permittivity_tensor": null, "born_charges_e": null, "infrared_active_frequencies_cm-1": null, "permittivity_that_each_adds": null, "other_optical_frequencies_cm-1": null, "highest_polar_longitudinal_frequency_cm-1": null}, "structure": {"cell": {"a": 7.083, "b": 11.057, "c": 5.739}, "sites": [["Ba", "4c", 0, 0.3513, 0.25], ["Pd", "4a", 0, 0, 0], ["Se", "8g", 0.2401, 0.1004, 0.25]], "relaxed_in": "r²SCAN+rVV10", "starting_structure": "a calculated one from the Alexandria database"}, "ground_state": {"method": "r²SCAN+rVV10", "program": "dft", "energy_above_hull_meV_per_atom": 32, "magnetic_order": "none"}, "notes_on_the_results": {"notes": ["The numbers that follow are only as calculated, and are too unsure to count as results. In r²SCAN+rVV10 the least direct gap is only 0.23 eV, under our limit of 0.3 eV, below which the response to a field may not be converged.", "Electronic permittivity ε∞, with the ions held: 8.93 along a, 6.10 along b and 10.28 along c, with a mean of 8.43. Well below the gap and above the vibrations, the mean gives a refractive index of 2.904, and the birefringence is 0.736. The least direct gap is only 0.23 eV in r²SCAN+rVV10, whose gaps are usually too narrow, so the electronic permittivity and the figures that grow with it may be too large. In our tests r²SCAN's ε∞ was 7% above measurement in GaAs, but 29% in Cu₂O, whose band edge has d states.", "Born charges in e, as means over directions: Ba +3.07, Pd +0.58 (principal values −0.43, +1.00 and +1.18), Se −1.83 (principal values −2.54, −2.05 and −0.89).", "Static permittivity, with the ions free and the cell held: 38.6 along a, 10.9 along b and 22.1 along c, with a mean of 23.9. Of the 15.4 that the ions add to the mean permittivity, 9.51 comes from the vibration at 42 cm⁻¹ (kinetic energy 44% Ba, 42% Se and 14% Pd) and 2.89 from that at 60 cm⁻¹ (59% Ba, 31% Pd and 10% Se). The polar vibrations' mean frequency, weighted by what each adds and taken over inverse squares, is 49 cm⁻¹.", "Optical vibrations at Γ, without the longitudinal shift, run from 42 to 262 cm⁻¹, and number 21. The lowest optical vibration's kinetic energy is 44% Ba, 42% Se and 14% Pd, and the highest one's 76% Pd and 24% Se. With the field that a long polar wave brings, the highest frequency in any direction is 264 cm⁻¹.", "The remaining notes are on the crystal's structure and ground state.", "In r²SCAN+rVV10, a gap as narrow as this crystal's is often half the real one, or less."]}, "run_times": {"this_property": ["r²SCAN+rVV10 finite-difference Γ-point phonons with their ground state, 2 runs (8 atoms): 56 s (192 k-points) and 3.1 min (672 k-points) on 16 vCPUs.", "r²SCAN DFPT permittivity and Born charges with their ground state (8 atoms, 192 k-points, further k-points of its own for the field's response): 48 s on 16 vCPUs (AMD EPYC).", "Together these used 78 vCPU-minutes."]}}